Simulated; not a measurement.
{"formula": "Pb2Ga2S5", "space_group": "Pbca", "property": "orbital make-up of the electronic states", "method": {"name": "r²SCAN, with Löwdin's projections of the states", "program": "our DFT code", "known_error": "In our tests on 61 crystals, our DFT code and VASP agreed within 0.05 eV on a centre and 1 point on a share nine times in ten, but another choice of orbitals often changes a share by 10 to 60% of itself, and typically moves a centre by 0.1 eV, or by 0.3 for an early metal's d and 0.7 for a metal's p."}, "notes": ["Our DFT code projects the states on free atoms' orbitals, made orthogonal by Löwdin's method, and our own script averages over energy, so counts and shares are approximate.", "A shell's centre is the mean energy of the middle 80% of its filled states, over all its element's atoms, and its marks are the means around their 10% and 90% points. Its count includes its share of the bonds, so a formally empty shell has one too.", "Energies are from the valence-band top, and states are counted down to −17 eV. A shell may have gaps between its marks, so its centre is a mean and needn't be a level. Weight in a distant band can pull a mark far out, and the centre too.", "The shares of the highest filled and the lowest empty state are means over any states that are degenerate with them. Those within 0.3 eV can differ, since a flatter band nearby can outweigh that state.", "The rest of the states lies in shells that aren't named, such as most elements' outer s, or in no orbital, as between the atoms.", "These states are calculated without spin–orbit coupling, which would split Pb 6p.", "The remaining notes are on the crystal's structure and ground state.", "The gap in r²SCAN is typically 20 to 30% too narrow, by our tests.", "With spin–orbit coupling a gap in r²SCAN is usually too narrow, so it needn't be nearer the real one than the gap without."], "caution": "The crystal's structure or ground state is in some doubt; see the notes after the results.", "structure": {"cell": {"a": 11.195, "b": 12.542, "c": 12.097}, "sites": [["Pb", "8c", 0.0112, 0.2099, 0.0088], ["Pb", "8c", 0.2359, 0.6919, 0.7484], ["Ga", "8c", 0.0648, 0.5421, 0.2011], ["Ga", "8c", 0.2332, 0.0272, 0.4593], ["S", "8c", 0.0092, 0.7135, 0.2114], ["S", "8c", 0.0742, 0.5655, 0.8851], ["S", "8c", 0.092, 0.0288, 0.8764], ["S", "8c", 0.2446, 0.032, 0.1357], ["S", "8c", 0.245, 0.2059, 0.4696]], "relaxed_in": "r²SCAN", "starting_structure": "a calculated one from the Materials Project"}, "values": {"filled_shells": {"Pb 6s": {"electrons_per_atom": 1.9, "centre_eV": -6.9, "lower_mark_eV": -8.6, "upper_mark_eV": -1.4}, "Pb 6p": {"electrons_per_atom": 1.4, "centre_eV": null, "lower_mark_eV": null, "upper_mark_eV": -1.2}, "Ga 4s": {"electrons_per_atom": 1.0, "centre_eV": -7.73, "lower_mark_eV": -13.5, "upper_mark_eV": -4.4}, "Ga 4p": {"electrons_per_atom": 1.7, "centre_eV": null, "lower_mark_eV": null, "upper_mark_eV": -2.0}, "S 3p": {"electrons_per_atom": 4.6, "centre_eV": -2.36, "lower_mark_eV": -5.5, "upper_mark_eV": -0.7}}, "shares_within_0.3_eV_of_the_valence_band_top_percent": {"S 3p": 76, "Pb 6s": 16, "Pb 6p": 5, "Ga 4p": 1, "the rest": 2}, "shares_within_0.3_eV_of_the_conduction_band_bottom_percent": {"Pb 6p": 55, "S 3p": 13, "Ga 4s": 9, "Ga 4p": 6, "Pb 6s": 1, "the rest": 15}, "shares_of_the_highest_filled_state_percent": {"S 3p": 74, "Pb 6s": 19, "Pb 6p": 5, "Ga 4p": 1, "the rest": 2}, "shares_of_the_lowest_empty_state_percent": {"Pb 6p": 60, "S 3p": 13, "Ga 4s": 6, "Ga 4p": 4, "Pb 6s": 1, "the rest": 16}}, "ground_state": {"method": "r²SCAN", "program": "our DFT code", "energy_above_hull_meV_per_atom": 1, "magnetic_order": "none"}, "notes_on_the_results": {"notes": ["Part of Pb 6p lies far down, among the s bands, which pull its lower mark down to −12.0 eV, and can pull its centre too, which comes out at −3.62 eV, so neither is given as a value.", "Part of Ga 4p lies far down, among the s bands, which pull its lower mark down to −12.8 eV, and can pull its centre too, which comes out at −6.39 eV, so neither is given as a value.", "The remaining notes are on the crystal's structure and ground state.", "The ground state's band edges weren't searched for again with spin–orbit coupling, so its gap with that may be too wide."]}, "run_times": {"this_property": ["Our DFT code, r²SCAN single point with density of states (72 atoms, 3×3×3 k-mesh, 5×5×5 k-mesh for the density of states): 9.9 min on 16 vCPUs (Intel Xeon)."]}}